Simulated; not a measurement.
{"formula": "Ca2LaTi2O7", "space_group": "I4/mmm", "property": "Bader charges", "method": {"name": "r²SCAN+U (U = 1.4 eV on Ti), with Bader's analysis of the density", "program": "our DFT code", "known_error": "In our tests on over 100 crystals, our DFT code's and VASP's mean charges of an element differed by 0.01 e in the median, and by about 0.3 e at most, in perchlorates, where our DFT code's match a calculation with all the electrons."}, "notes": ["A Bader charge is not an oxidation state: in a salt it's usually smaller, and in an alloy it also counts how the atoms share the space.", "Our own script averages the atoms' charges, and gives any maximum of the density on a bond between two like atoms of a non-metal or metalloid to those atoms.", "Electrons between the atoms, as in an electride, count as an atom's unless the density has a maximum there.", "The remaining notes are on the crystal's structure and ground state.", "r²SCAN+U can choose the wrong magnetic order, or give one to a crystal that really has none."], "caution": "The crystal's structure or ground state is in some doubt; see the notes after the results.", "structure": {"cell": {"a": 3.911, "c": 19.509}, "sites": [["Ca", "4e", 0, 0, 0.1844], ["La", "2a", 0, 0, 0], ["Ti", "4e", 0, 0, 0.396], ["O", "2b", 0, 0, 0.5], ["O", "4e", 0, 0, 0.2985], ["O", "8g", 0, 0.5, 0.0968]], "relaxed_in": "r²SCAN+U (U = 1.4 eV on Ti)", "starting_structure": "a calculated one, made by putting other elements into a structure from the Materials Project or the Crystallography Open Database and relaxing it with the learned potential PET-OMat"}, "values": {"mean_charges_e": {"Ca": 1.59, "La": 2.14, "Ti": 2.21, "O": -1.39}, "mean_basin_volumes_Å3": {"Ca": 12.4, "La": 17.6, "Ti": 6.8, "O": 13.3}}, "ground_state": {"method": "r²SCAN+U", "program": "our DFT code", "energy_above_hull_meV_per_atom": 52, "magnetic_order": "antiferromagnetic"}, "notes_on_the_results": {"notes": ["The remaining notes are on the crystal's structure and ground state.", "In its magnetic order, a distortion strains the crystal by up to 0.3%, which is averaged out in the structure that is given.", "The ground state's Fermi level lies about 0.9 eV above a gap of about 2.7 eV, with 2 electrons between them for every 24 atoms.", "The crystal comes out as a metal with its U, which suits insulators: a U favours moments, and an order of charges or orbitals that would open a gap can be missed."]}, "run_times": {"this_property": ["Our DFT code, r²SCAN+U single point with Bader charges (24 atoms, 360 k-points, spin-polarised): 71 s on 16 vCPUs (AMD EPYC)."]}}